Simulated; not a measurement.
{"formula": "CdSe", "space_group": "P6_3mc", "property": "point defect", "of": {"defect": "interstitial H"}, "method": {"name": "r²SCAN+rVV10 supercell at one k-point, searched from several starting structures in PBEsol, corrected for its size, and set against HSE06's band edges", "program": "VASP 6.6.1, with our DFT code for the band edges and the permittivity, and pydefect 0.10.1 for the correction", "known_error": "Hydrogen's levels were 0.07 eV from measured ones on average in eight semiconductors; formation energies were 0.5 eV off for Schottky and Frenkel pairs, nearly all in halides, and a like calculation of neutral oxygen vacancies was 0.8 eV off."}, "notes": ["Charges from +1 to −1 were calculated, in a supercell of 56 atoms whose images lie 11.4 Å apart. There, at one mean-value k-point, away from Γ, VASP relaxed 13 defect structures with PBEsol, and then, with r²SCAN+rVV10, the best at each charge that the defect held. A relaxation stops, often at its first step in the second functional, once it is predicted to gain under 4 meV more in the first or 8 meV in the second, and that gain is counted. One that runs out of steps may have up to 50 meV left. The size correction (after Kumagai and Oba) uses a static permittivity of 9.7 to 9.9 by axis.", "H₂ is taken as no richer than at 1000 K and 1 bar, and all else is at 0 K.", "The remaining notes are on the crystal's structure and ground state.", "A crystal with this formula and space group has been made, but this one began from another, predicted structure, and needn't have the same arrangement of atoms."], "caution": "Some of these results are doubtful; see the notes after them.", "structure": {"cell": {"a": 4.316, "c": 14.081}, "sites": [["Cd", "2a", 0, 0, 0], ["Cd", "2b", "1/3", "2/3", 0.2501], ["Se", "2a", 0, 0, 0.1877], ["Se", "2b", "1/3", "2/3", 0.4379]], "relaxed_in": "r²SCAN+rVV10", "starting_structure": "a calculated one from the Open Quantum Materials Database"}, "values": {"host_band_gap_eV": 1.55, "stable_charges": [1, -1], "further_charges_may_be_stable": true, "transition_levels": [{"charges": "+1/-1", "above_valence_band_eV": 1.53, "below_conduction_band_eV": 0.02}], "formation_energy_with_fermi_level_at_valence_band_top_eV": {"+1": 0.63, "-1": 3.7}, "formation_energy_with_fermi_level_in_mid_gap_eV": 1.4, "growth_for_these_energies": {"favours_the_defect": "most", "chemical_potentials_from_elements_at_0_K_eV": {"H": -0.71}, "in_equilibrium_with": ["H₂ gas at 1000 K and 1 bar"]}}, "ground_state": {"method": "r²SCAN+rVV10", "program": "our DFT code", "energy_above_hull_meV_per_atom": 0, "magnetic_order": "none"}, "notes_on_the_results": {"notes": ["Aligned by the mean electrostatic potential, HSE06's valence-band top lies 0.27 eV below r²SCAN+rVV10's, and its conduction-band bottom 0.24 eV above r²SCAN+rVV10's, whose gap is 1.04 eV with the supercell's settings. Unless it is said below, a deep level stays put while those edges move, so its depth changes by that edge's shift.", "The level (+1/−1) takes more than one electron at once, but there the charge 0 lies 0.00 eV higher by a hydrogen-like estimate, so near that a negative U isn't shown.", "At a charge of +1, it has 1 Se at 1.48 Å, and one Cd atom has moved 0.9 Å away from it. At a charge of −1, it has 3 Cd at 2.08 to 2.16 Å.", "The level (+1/−1) lies inside r²SCAN's own conduction band, and would leave the gap if it moved with that edge to HSE06's. The level (+1/−1) lies so near the conduction-band bottom that the charge −1 may not be stable. Only its likeliest places were calculated, so a lower one may have been missed. Only the nearest neighbours are listed, so longer bonds may be left out.", "The remaining notes are on the crystal's structure and ground state.", "At its size, the gap in r²SCAN+rVV10 is typically 20 to 40% too narrow, by our tests, and can be under half the real one."]}, "run_times": {"this_property": ["Our DFT code, r²SCAN single point, 2 runs (8 atoms): 8 s (54 k-points) and 14 s (243 k-points) on 4 vCPUs (AMD EPYC).", "Our DFT code, r²SCAN single point with band energies, 3 runs (8 atoms): from 9 s (54 k-points, bands at 3 k-points) to 13 s (54 k-points, bands at 46 k-points) on 4 vCPUs (AMD EPYC), summing to 34 s.", "Our DFT code, HSE06 single point (8 atoms, 98 k-points): 45 s on 16 vCPUs (AMD EPYC).", "Our DFT code, r²SCAN DFPT Γ-point phonons, permittivity and Born charges with their ground state (8 atoms, 147 k-points, 400-point k-mesh for the density and further k-points of its own for the field's response): 86 s on 16 vCPUs (AMD EPYC).", "pydefect, finite-size charge corrections, 14 runs: 2 to 4 s each on 4 vCPUs, summing to 31 s.", "Its runs, timed or not, include those on the perfect crystal, and any on an element, but not those behind its hull of competing phases."]}}